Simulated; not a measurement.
{"formula": "Ba5Si8O21", "space_group": "C2/c", "property": "point defect", "of": {"defect": "O vacancy", "site": ["O", "8f", 0.1957, 0.3882, 0.6458]}, "method": {"name": "DD-RSH-CAM supercell at one k-point, with the atoms relaxed from where r²SCAN left them after a search in PBEsol, and corrected for its size, with r²SCAN's changes of energy in a larger supercell of 272 atoms", "program": "VASP 6.6.1, with our DFT code for the band gap and the permittivities, and pydefect 0.10.1 for the correction", "known_error": "Seven anion vacancies' levels were 0.2 eV from measured ones on average; those tests had no larger supercell and no relaxation in the hybrid."}, "notes": ["The exact exchange is cut off at 8.0 Å, the radius of a sphere of the supercell's volume, but the nearest images lie only 9.4 Å apart. A bond's or an ion's electrons spread over an Å or two, so they partly exchange with their own copies, which lowers the valence band, and can put a level in DD-RSH-CAM too high in the gap by perhaps 0.2 eV.", "An element's sites are numbered in the order in which the structure lists them.", "The remaining notes are on the crystal's structure and ground state.", "The gap in r²SCAN is typically 20 to 30% too narrow, by our tests."], "caution": "Some of these results are doubtful; see the notes after them.", "values": {"stable_charges": null, "transition_levels": null}, "structure": {"cell": {"a": 32.902, "b": 4.706, "c": 13.919, "beta": 98.02}, "sites": [["Ba", "4a", 0, 0, 0], ["Ba", "8f", 0.1119, 0.4835, 0.4445], ["Ba", "8f", 0.2181, 0.02, 0.8836], ["Si", "8f", 0.0494, 0.0774, 0.777], ["Si", "8f", 0.0714, 0.4271, 0.1608], ["Si", "8f", 0.1651, 0.4393, 0.209], ["Si", "8f", 0.193, 0.0592, 0.6012], ["O", "4e", 0, 0.9452, 0.25], ["O", "8f", 0.0435, 0.5032, 0.0624], ["O", "8f", 0.0627, 0.4083, 0.7598], ["O", "8f", 0.0649, 0.0086, 0.3859], ["O", "8f", 0.0676, 0.0921, 0.1896], ["O", "8f", 0.1194, 0.4802, 0.1466], ["O", "8f", 0.1599, -0.0234, 0.0062], ["O", "8f", 0.1677, 0.5139, 0.3204], ["O", "8f", 0.18, 0.1109, 0.1971], ["O", "8f", 0.1957, 0.3882, 0.6458], ["O", "8f", 0.2388, -0.0089, 0.581]], "relaxed_in": "r²SCAN", "starting_structure": "a measured one from the Crystallography Open Database"}, "ground_state": {"method": "r²SCAN", "program": "our DFT code", "energy_above_hull_meV_per_atom": 4, "magnetic_order": "none"}, "notes_on_the_results": {"notes": ["The perfect crystal gains by a distortion that a defect or a carrier set off in another calculation, so it is probably unstable at 0 K, and these numbers are for the undistorted form.", "Charges from +2 to 0 were calculated, in a supercell of 136 atoms whose images lie 9.4 Å apart. There, at one mean-value k-point, away from Γ, VASP relaxed 21 defect structures with PBEsol, and then, with r²SCAN, the best at each charge that the defect held. A relaxation stops, often at its first step in the second functional, once it is predicted to gain under 4 meV more in the first or 8 meV in the second, and that gain is counted. One that runs out of steps may have up to 50 meV left. The size correction (after Kumagai and Oba) uses a static permittivity taken as 8.4 to 10.1 by axis. In our DFT code's perturbation theory with r²SCAN a polar vibration is imaginary, at 58i cm⁻¹, so the crystal has no static permittivity of its own, and that vibration is taken as real and very soft. Each of three sites of O had its own search through the charges. The numbers here are for the site O10, on which the defect costs least in r²SCAN, to within 0.1 eV, in mid-gap. Of the eleven sites that O has, only three were calculated.", "VASP then relaxed the perfect cell and three of the defect's structures in DD-RSH-CAM, on the same lattice. The perfect cell's atoms moved by up to 0.16 Å, which gained 1.30 eV, and the defect's structures were given the same moves beforehand. The valence-band top is the perfect cell's highest level, moved by r²SCAN's step from its k-point to the true top. The gap of 8.79 eV is DD-RSH-CAM's by our DFT code on r²SCAN's structure, plus the 0.01 eV by which relaxing widened it at the cell's k-point. DD-RSH-CAM's share of exact exchange falls from 100% at short range to 38% at long range, which is the inverse of the crystal's electronic permittivity, and is half way between at 0.4 Å.", "With r²SCAN, VASP also relaxed the states that are stable or nearly so in a larger supercell, of 272 atoms whose images lie 16.8 Å apart, and corrected them likewise. That changed their energies by −0.09 eV at +2, −0.08 eV at +1 and +0.04 eV at 0. DD-RSH-CAM wasn't run in that cell, and its energies at those charges are given the same changes.", "Its levels in DD-RSH-CAM aren't settled, since the exact exchange reaches too far for a supercell of this shape.", "Counting from the valence-band top, the study from r²SCAN's energies, in HSE06's gap of 6.3 eV, has (+2/0) at 1.89 eV. That puts (+2/0) 4.41 eV below HSE06's conduction-band bottom.", "These further numbers aren't settled. By DD-RSH-CAM's own states, at +2, +1 and 0, (+2/0) lies 3.70 eV above the valence-band top."]}, "run_times": {"this_property": ["Our DFT code, r²SCAN DFPT permittivity and Born charges with their ground state (68 atoms, 10 k-points, further k-points of its own for the field's response): 94 s on 16 vCPUs (AMD EPYC).", "Our DFT code, RPA@r²SCAN dielectric matrix at one q-point with its ground state (68 atoms, 3 k-points, 4,451 empty bands, 100 eV screening cutoff): 16 min on 16 vCPUs (AMD EPYC).", "Our DFT code, DD-RSH-CAM single point (68 atoms, 10 k-points): 7.7 min on 32 vCPUs (AMD EPYC).", "Our DFT code, DD-RSH-CAM's screened stand-in single point with band energies (68 atoms, 10 k-points, bands at 4 k-points): 45 min on 32 vCPUs (AMD EPYC).", "Our DFT code, r²SCAN single point (68 atoms, 10 k-points): 42 s on 4 vCPUs (Intel Xeon Platinum 8488C).", "Our DFT code, HSE06 single point with band energies (68 atoms, 10 k-points, bands at 4 k-points): 84 min on 32 vCPUs (Intel Xeon).", "Our DFT code, r²SCAN single point with band energies (68 atoms, 36 k-points, bands at 4 k-points): 24 s on 16 vCPUs (AMD EPYC).", "Our DFT code, r²SCAN DFPT Γ-point phonons, permittivity and Born charges with their ground state (68 atoms, 10 k-points, further k-points of its own for the field's response): 7.9 min on 16 vCPUs (AMD EPYC).", "pydefect, finite-size charge corrections, 23 runs: 2 to 3 s each on 4 vCPUs, summing to 50 s.", "Its runs, timed or not, include those on the perfect crystal, and the semilocal search for the defect's structures."]}}